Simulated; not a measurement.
{"material": "amorphous Dy₀.₇Y₀.₃O₁.₅ on GaN", "family": "amorphous insulators on GaN and silicon carbide", "design": {"channel": "GaN", "host": "Dy", "guest": "Y", "share": 0.3, "nitrogen": 0}, "what": "one periodic stack of amorphous Dy₀.₇Y₀.₃O₁.₅ and GaN(0001), with two interfaces", "formula": "Dy28Ga120Y12H18N120O69", "method": "Quenched from the melt with the learned potential PET-MAD, and partly relaxed in r²SCAN (our DFT code) with the channel's inner planes held. The barriers use this stack's line-up, HSE06 edges for the channel, and dielectric-dependent PBE0 edges for the vibrating glass. The channel is two mirrored halves, whose backs are capped with hydrogen and face each other across a gap.", "check_against_measurements": {"summary": "Barriers for holes were compared with 18 photoemission values from three groups, mostly of simple oxides on GaN. A change of insulator within one group's values was 0.63 eV off, against 1.03 eV for predicting no change, but among the metal oxides alone it was hardly better than predicting no change. Barriers for electrons failed the same check (1.6 eV off, no better than no change), and oxynitrides, the interface's own dipole and the other properties are unchecked.", "properties": {"barrier for holes": {"bar": "missed, with an error in a change of 0.63 eV, where 0.5 was allowed and predicting no change gives 1.03", "least_change_taken_as_resolved": "0.65 eV"}}, "failed": {"barrier for electrons": "an error in a change of 1.63 eV, against a bar of 0.50 and 1.60 for predicting no change"}}, "known_limit": "Against 12 measured cases on GaN and SiC, ten of this method's conduction edges were within about 0.8 eV, as often high as low. MgO's was about 3 eV too low, and that of an oxide of Al and Ti 1.5 eV too high. So a change in the barrier for electrons between insulators was no better than predicting none. Where our DFT code holds a lanthanide's 4f shell in the core, it uses pslibrary's PAW files with an added f projector. That projector was set by agreement with VASP, so a repeat in VASP isn't wholly independent.", "caveats": ["The learned potential treated Dy as Y. DFT has Dy with its 4f shell in the core, so the edges leave out any 4f levels.", "By our own rule, a cell is partly crystallised if its cations' strongest Bragg peak is over half a perfect crystal's. Glassy ones have 0.15 to 0.4 of it, and some lie between.", "The hybrid's gaps of these glasses can miss those of real films by about 2 eV either way. Silica's is 9.9 eV against a measured 8.9 (Afanas'ev and Stesmans, 2000), and MgO's barriers on GaN are 2.3 eV for holes and 0.1 for electrons, against a measured 1.2 and 2.8 (Supardan and colleagues, 2019)."], "quench_ps": 13.8, "partly_crystallised": false, "strongest_bragg_peak_of_the_cations": 0.305, "barriers_ev": {"electrons": 1.195, "holes": 1.056}, "r2scan_gap_at_one_k_point_ev": 2.262, "largest_force_left_ev_angstrom": 0.101, "structure_from_learned_potential": {"lattice_angstrom": [[9.567, 5.524, 0.0], [-9.567, 5.524, 0.0], [0.0, 0.0, 45.823]], "sites_fractional": [["Ga", 0.9964, 0.4963, 0.6122], ["Ga", 0.158, 0.8185, 0.6077], ["Ga", 0.0062, 0.9989, 0.6136], ["Ga", 0.1646, 0.3283, 0.6138], ["Ga", 0.3295, 0.6657, 0.6124], ["Ga", 0.3327, 0.1669, 0.6135], ["Ga", 0.4997, 0.4991, 0.6144], ["Ga", 0.663, 0.8311, 0.6143], ["Ga", 0.4901, 0.9967, 0.612], ["Ga", 0.6665, 0.3312, 0.615], ["Ga", 0.8304, 0.6652, 0.613], ["Ga", 0.8319, 0.1631, 0.604], ["N", 0.1633, 0.6547, 0.5959], ["N", 0.325, 0.9959, 0.5976], ["N", 0.1663, 0.1654, 0.5984], ["N", 0.3314, 0.4972, 0.5996], ["N", 0.4987, 0.8334, 0.5988], ["N", 0.5014, 0.3322, 0.5996], ["N", 0.663, 0.6665, 0.5989], ["N", 0.8348, 0.9961, 0.5994], ["N", 0.6634, 0.1639, 0.599], ["N", 0.8293, 0.4971, 0.5989], ["N", 0.9943, 0.8303, 0.5974], ["N", 0.9997, 0.3296, 0.5977], ["Ga", 0.1668, 0.6647, 0.5544], ["Ga", 0.3322, 0.0003, 0.5553], ["Ga", 0.1669, 0.1666, 0.5561], ["Ga", 0.3336, 0.4997, 0.5566], ["Ga", 0.4999, 0.833, 0.5561], ["Ga", 0.5002, 0.3336, 0.5566], ["Ga", 0.6658, 0.6662, 0.5564], ["Ga", 0.8336, 0.9968, 0.5553], ["Ga", 0.6642, 0.1669, 0.5551], ["Ga", 0.8326, 0.4998, 0.5562], ["Ga", 0.9984, 0.8328, 0.5553], ["Ga", 0.0027, 0.3352, 0.5548], ["N", 0.0, 0.5, 0.5417], ["N", 0.1667, 0.8333, 0.5417], ["N", 0.0, 0.0, 0.5417], ["N", 0.1667, 0.3333, 0.5417], ["N", 0.3333, 0.6667, 0.5417], ["N", 0.3333, 0.1667, 0.5417], ["N", 0.5, 0.5, 0.5417], ["N", 0.6667, 0.8333, 0.5417], ["N", 0.5, 0.0, 0.5417], ["N", 0.6667, 0.3333, 0.5417], ["N", 0.8333, 0.6667, 0.5417], ["N", 0.8333, 0.1667, 0.5417], ["Ga", 0.0, 0.5, 0.499], ["Ga", 0.1667, 0.8333, 0.499], ["Ga", 0.0, 0.0, 0.499], ["Ga", 0.1667, 0.3333, 0.499], ["Ga", 0.3333, 0.6667, 0.499], ["Ga", 0.3333, 0.1667, 0.499], ["Ga", 0.5, 0.5, 0.499], ["Ga", 0.6667, 0.8333, 0.499], ["Ga", 0.5, 0.0, 0.499], ["Ga", 0.6667, 0.3333, 0.499], ["Ga", 0.8333, 0.6667, 0.499], ["Ga", 0.8333, 0.1667, 0.499], ["N", 0.1667, 0.6667, 0.485], ["N", 0.3333, 1.0, 0.485], ["N", 0.1667, 0.1667, 0.485], ["N", 0.3333, 0.5, 0.485], ["N", 0.5, 0.8333, 0.485], ["N", 0.5, 0.3333, 0.485], ["N", 0.6667, 0.6667, 0.485], ["N", 0.8333, 1.0, 0.485], ["N", 0.6667, 0.1667, 0.485], ["N", 0.8333, 0.5, 0.485], ["N", 0.0, 0.8333, 0.485], ["N", 1.0, 0.3333, 0.485], ["Ga", 0.1667, 0.6667, 0.4423], ["Ga", 0.3333, 1.0, 0.4423], ["Ga", 0.1667, 0.1667, 0.4423], ["Ga", 0.3333, 0.5, 0.4423], ["Ga", 0.5, 0.8333, 0.4423], ["Ga", 0.5, 0.3333, 0.4423], ["Ga", 0.6667, 0.6667, 0.4423], ["Ga", 0.8333, 1.0, 0.4423], ["Ga", 0.6667, 0.1667, 0.4423], ["Ga", 0.8333, 0.5, 0.4423], ["Ga", 0.0, 0.8333, 0.4423], ["Ga", 1.0, 0.3333, 0.4423], ["N", 0.0, 0.5, 0.4283], ["N", 0.1667, 0.8333, 0.4283], ["N", 0.0, 0.0, 0.4283], ["N", 0.1667, 0.3333, 0.4283], ["N", 0.3333, 0.6667, 0.4283], ["N", 0.3333, 0.1667, 0.4283], ["N", 0.5, 0.5, 0.4283], ["N", 0.6667, 0.8333, 0.4283], ["N", 0.5, 0.0, 0.4283], ["N", 0.6667, 0.3333, 0.4283], ["N", 0.8333, 0.6667, 0.4283], ["N", 0.8333, 0.1667, 0.4283], ["Ga", 0.0, 0.5, 0.3856], ["Ga", 0.1667, 0.8333, 0.3856], ["Ga", 0.0, 0.0, 0.3856], ["Ga", 0.1667, 0.3333, 0.3856], ["Ga", 0.3333, 0.6667, 0.3856], ["Ga", 0.3333, 0.1667, 0.3856], ["Ga", 0.5, 0.5, 0.3856], ["Ga", 0.6667, 0.8333, 0.3856], ["Ga", 0.5, 0.0, 0.3856], ["Ga", 0.6667, 0.3333, 0.3856], ["Ga", 0.8333, 0.6667, 0.3856], ["Ga", 0.8333, 0.1667, 0.3856], ["N", 0.1667, 0.6667, 0.3716], ["N", 0.3333, 1.0, 0.3716], ["N", 0.1667, 0.1667, 0.3716], ["N", 0.3333, 0.5, 0.3716], ["N", 0.5, 0.8333, 0.3716], ["N", 0.5, 0.3333, 0.3716], ["N", 0.6667, 0.6667, 0.3716], ["N", 0.8333, 1.0, 0.3716], ["N", 0.6667, 0.1667, 0.3716], ["N", 0.8333, 0.5, 0.3716], ["N", 0.0, 0.8333, 0.3716], ["N", 1.0, 0.3333, 0.3716], ["H", 0.3333, 1.0, 0.3494], ["H", 0.1667, 0.1667, 0.3494], ["H", 0.3333, 0.5, 0.3494], ["H", 0.5, 0.8333, 0.3494], ["H", 0.6667, 0.6667, 0.3494], ["H", 0.6667, 0.1667, 0.3494], ["H", 0.8333, 0.5, 0.3494], ["H", 0.0, 0.8333, 0.3494], ["H", 1.0, 0.3333, 0.3494], ["Ga", 0.9994, 0.5003, 0.9985], ["Ga", 0.1684, 0.831, 0.9974], ["Ga", 0.0076, 0.0088, 0.0005], ["Ga", 0.1846, 0.3391, 0.0015], ["Ga", 0.3383, 0.6709, 0.999], ["Ga", 0.3284, 0.1578, 0.0007], ["Ga", 0.5026, 0.5048, 0.0088], ["Ga", 0.6742, 0.8399, 0.9984], ["Ga", 0.5015, 0.9999, 0.9977], ["Ga", 0.6682, 0.3411, 0.998], ["Ga", 0.8403, 0.6729, 0.9994], ["Ga", 0.8425, 0.1718, 0.9986], ["N", 0.1681, 0.6653, 0.0131], ["N", 0.3355, 0.9955, 0.0139], ["N", 0.1723, 0.169, 0.0161], ["N", 0.3399, 0.5099, 0.0163], ["N", 0.5062, 0.837, 0.0131], ["N", 0.4984, 0.3332, 0.0134], ["N", 0.6721, 0.6717, 0.0139], ["N", 0.837, 0.0042, 0.014], ["N", 0.6702, 0.1723, 0.0114], ["N", 0.834, 0.5028, 0.0136], ["N", 0.0059, 0.8384, 0.0134], ["N", 0.0107, 0.3383, 0.0128], ["Ga", 0.1666, 0.6666, 0.0558], ["Ga", 0.3334, 0.998, 0.0562], ["Ga", 0.167, 0.1665, 0.0576], ["Ga", 0.332, 0.5014, 0.0584], ["Ga", 0.5009, 0.834, 0.0558], ["Ga", 0.4998, 0.3309, 0.0572], ["Ga", 0.67, 0.6701, 0.0574], ["Ga", 0.8339, 0.001, 0.0563], ["Ga", 0.667, 0.1669, 0.0553], ["Ga", 0.8337, 0.5002, 0.0562], ["Ga", 0.002, 0.8345, 0.056], ["Ga", 0.0011, 0.3342, 0.0559], ["N", 0.0, 0.5, 0.0706], ["N", 0.1667, 0.8333, 0.0706], ["N", 0.0, 0.0, 0.0706], ["N", 0.1667, 0.3333, 0.0706], ["N", 0.3333, 0.6667, 0.0706], ["N", 0.3333, 0.1667, 0.0706], ["N", 0.5, 0.5, 0.0706], ["N", 0.6667, 0.8333, 0.0706], ["N", 0.5, 0.0, 0.0706], ["N", 0.6667, 0.3333, 0.0706], ["N", 0.8333, 0.6667, 0.0706], ["N", 0.8333, 0.1667, 0.0706], ["Ga", 0.0, 0.5, 0.1134], ["Ga", 0.1667, 0.8333, 0.1134], ["Ga", 0.0, 0.0, 0.1134], ["Ga", 0.1667, 0.3333, 0.1134], ["Ga", 0.3333, 0.6667, 0.1134], ["Ga", 0.3333, 0.1667, 0.1134], ["Ga", 0.5, 0.5, 0.1134], ["Ga", 0.6667, 0.8333, 0.1134], ["Ga", 0.5, 0.0, 0.1134], ["Ga", 0.6667, 0.3333, 0.1134], ["Ga", 0.8333, 0.6667, 0.1134], ["Ga", 0.8333, 0.1667, 0.1134], ["N", 0.1667, 0.6667, 0.1273], ["N", 0.3333, 1.0, 0.1273], ["N", 0.1667, 0.1667, 0.1273], ["N", 0.3333, 0.5, 0.1273], ["N", 0.5, 0.8333, 0.1273], ["N", 0.5, 0.3333, 0.1273], ["N", 0.6667, 0.6667, 0.1273], ["N", 0.8333, 1.0, 0.1273], ["N", 0.6667, 0.1667, 0.1273], ["N", 0.8333, 0.5, 0.1273], ["N", 0.0, 0.8333, 0.1273], ["N", 1.0, 0.3333, 0.1273], ["Ga", 0.1667, 0.6667, 0.17], ["Ga", 0.3333, 1.0, 0.17], ["Ga", 0.1667, 0.1667, 0.17], ["Ga", 0.3333, 0.5, 0.17], ["Ga", 0.5, 0.8333, 0.17], ["Ga", 0.5, 0.3333, 0.17], ["Ga", 0.6667, 0.6667, 0.17], ["Ga", 0.8333, 1.0, 0.17], ["Ga", 0.6667, 0.1667, 0.17], ["Ga", 0.8333, 0.5, 0.17], ["Ga", 0.0, 0.8333, 0.17], ["Ga", 1.0, 0.3333, 0.17], ["N", 0.0, 0.5, 0.184], ["N", 0.1667, 0.8333, 0.184], ["N", 0.0, 0.0, 0.184], ["N", 0.1667, 0.3333, 0.184], ["N", 0.3333, 0.6667, 0.184], ["N", 0.3333, 0.1667, 0.184], ["N", 0.5, 0.5, 0.184], ["N", 0.6667, 0.8333, 0.184], ["N", 0.5, 0.0, 0.184], ["N", 0.6667, 0.3333, 0.184], ["N", 0.8333, 0.6667, 0.184], ["N", 0.8333, 0.1667, 0.184], ["Ga", 0.0, 0.5, 0.2267], ["Ga", 0.1667, 0.8333, 0.2267], ["Ga", 0.0, 0.0, 0.2267], ["Ga", 0.1667, 0.3333, 0.2267], ["Ga", 0.3333, 0.6667, 0.2267], ["Ga", 0.3333, 0.1667, 0.2267], ["Ga", 0.5, 0.5, 0.2267], ["Ga", 0.6667, 0.8333, 0.2267], ["Ga", 0.5, 0.0, 0.2267], ["Ga", 0.6667, 0.3333, 0.2267], ["Ga", 0.8333, 0.6667, 0.2267], ["Ga", 0.8333, 0.1667, 0.2267], ["N", 0.1667, 0.6667, 0.2407], ["N", 0.3333, 1.0, 0.2407], ["N", 0.1667, 0.1667, 0.2407], ["N", 0.3333, 0.5, 0.2407], ["N", 0.5, 0.8333, 0.2407], ["N", 0.5, 0.3333, 0.2407], ["N", 0.6667, 0.6667, 0.2407], ["N", 0.8333, 1.0, 0.2407], ["N", 0.6667, 0.1667, 0.2407], ["N", 0.8333, 0.5, 0.2407], ["N", 0.0, 0.8333, 0.2407], ["N", 1.0, 0.3333, 0.2407], ["H", 0.3333, 1.0, 0.2629], ["H", 0.1667, 0.1667, 0.2629], ["H", 0.3333, 0.5, 0.2629], ["H", 0.5, 0.8333, 0.2629], ["H", 0.6667, 0.6667, 0.2629], ["H", 0.6667, 0.1667, 0.2629], ["H", 0.8333, 0.5, 0.2629], ["H", 0.0, 0.8333, 0.2629], ["H", 1.0, 0.3333, 0.2629], ["Dy", 0.4943, 0.8595, 0.6788], ["O", 0.1095, 0.4313, 0.9058], ["O", 0.694, 0.8448, 0.9582], ["O", 0.6301, 0.8554, 0.8523], ["O", 0.3242, 0.5749, 0.7662], ["O", 0.4904, 0.6321, 0.8992], ["O", 0.4061, 0.8325, 0.8035], ["Dy", 0.5111, 0.5896, 0.7412], ["Y", 0.1181, 0.1788, 0.6918], ["Dy", 0.8638, 0.0301, 0.7495], ["Dy", 0.6339, 0.6395, 0.8646], ["O", 0.1979, 0.6007, 0.8504], ["Y", 0.6677, 0.4915, 0.6806], ["O", 0.153, 0.9496, 0.8965], ["O", 0.6539, 0.1319, 0.7036], ["O", 0.4817, 0.1907, 0.9094], ["O", 0.0248, 0.9902, 0.6544], ["Y", 0.8811, 0.6488, 0.739], ["O", 0.6578, 0.017, 0.9036], ["Dy", 0.318, 0.9805, 0.928], ["Y", 0.9694, 0.4405, 0.8715], ["O", 0.9014, 0.4869, 0.8258], ["O", 0.6693, 0.8527, 0.6545], ["O", 0.8975, 0.0452, 0.7019], ["Dy", 0.6593, 0.2448, 0.7487], ["O", 0.173, 0.8144, 0.9576], ["O", 0.308, 0.8648, 0.7031], ["Dy", 0.3903, 0.7951, 0.7517], ["O", 0.3284, 0.6769, 0.6529], ["O", 0.9779, 0.5053, 0.9585], ["O", 0.0963, 0.8108, 0.8234], ["O", 0.3475, 0.6653, 0.9591], ["O", 0.1187, 0.759, 0.6456], ["O", 0.0883, 0.4351, 0.7017], ["O", 0.0812, 0.4088, 0.7958], ["O", 0.614, 0.8218, 0.7578], ["O", 0.7444, 0.6962, 0.817], ["Y", 0.8323, 0.5365, 0.93], ["Y", 0.1818, 0.9156, 0.7414], ["Dy", 0.2926, 0.4773, 0.8787], ["O", 0.8141, 0.72, 0.8958], ["O", 0.4329, 0.6898, 0.7103], ["Y", 0.068, 0.2473, 0.9372], ["O", 0.3286, 0.398, 0.7175], ["Dy", 0.1938, 0.9417, 0.67], ["O", 0.1381, 0.7064, 0.758], ["O", 0.5422, 0.3187, 0.719], ["O", 0.2555, 0.3528, 0.9643], ["O", 0.9707, 0.0832, 0.9034], ["Dy", 0.4087, 0.0368, 0.8033], ["Dy", 0.4833, 0.155, 0.6857], ["O", 0.6043, 0.423, 0.8537], ["Dy", 0.5203, 0.8117, 0.9298], ["Dy", 0.1129, 0.4012, 0.7476], ["O", 0.7722, 0.4688, 0.7654], ["Dy", 0.4089, 0.8153, 0.8572], ["O", 0.4476, 0.6007, 0.836], ["O", 0.3406, 0.805, 0.9043], ["O", 0.7785, 0.3485, 0.9008], ["O", 0.0233, 0.0451, 0.9615], ["Dy", 0.6011, 0.2316, 0.8692], ["O", 0.3309, 0.1364, 0.9612], ["O", 0.8625, 0.1956, 0.9586], ["Dy", 0.3056, 0.4435, 0.8078], ["O", 0.8251, 0.2226, 0.852], ["Y", 0.835, 0.8402, 0.6804], ["O", 0.6313, 0.2243, 0.7994], ["Y", 0.3228, 0.5042, 0.6775], ["O", 0.4967, 0.4967, 0.6549], ["O", 0.102, 0.1989, 0.7452], ["O", 0.1584, 0.3161, 0.6539], ["Y", 0.1673, 0.6336, 0.9326], ["O", 0.2307, 0.0633, 0.7831], ["Dy", 0.81, 0.0358, 0.8699], ["O", 0.6515, 0.3609, 0.9575], ["O", 0.2147, 0.3064, 0.8456], ["O", 0.0269, 0.796, 0.7028], ["O", 0.3271, 0.158, 0.6534], ["O", 0.2719, 0.2999, 0.9066], ["Dy", 0.082, 0.6273, 0.6833], ["O", 0.4576, 0.9964, 0.6512], ["Dy", 0.881, 0.878, 0.9347], ["Y", 0.8546, 0.3051, 0.6853], ["O", 0.9783, 0.9681, 0.8504], ["O", 0.8379, 0.0254, 0.799], ["O", 0.7109, 0.6575, 0.714], ["O", 0.8603, 0.4888, 0.7037], ["O", 0.008, 0.623, 0.898], ["Dy", 0.8591, 0.2563, 0.8049], ["O", 0.6629, 0.3126, 0.6559], ["O", 0.2495, 0.0919, 0.7096], ["O", 0.8103, 0.664, 0.6527], ["O", 0.4618, 0.4206, 0.7788], ["O", 0.9724, 0.4568, 0.6508], ["Dy", 0.1155, 0.6313, 0.8076], ["O", 0.9534, 0.8671, 0.7583], ["O", 0.4329, 0.0285, 0.7546], ["O", 0.4418, 0.0281, 0.8503], ["Dy", 0.3368, 0.2452, 0.748], ["Dy", 0.6335, 0.8126, 0.8059], ["Dy", 0.1572, 0.1293, 0.876], ["O", 0.5054, 0.9929, 0.9569], ["Dy", 0.698, 0.4729, 0.809], ["O", 0.8586, 0.2357, 0.7538], ["Y", 0.426, 0.3238, 0.9388], ["Dy", 0.0097, 0.7862, 0.8695], ["O", 0.8408, 0.6921, 0.9597], ["Dy", 0.0109, 0.9364, 0.8045], ["Dy", 0.6839, 0.1796, 0.9354]]}, "structure_after_r2scan": {"lattice_angstrom": [[9.567, 5.524, 0.0], [-9.567, 5.524, 0.0], [0.0, 0.0, 45.823]], "sites_fractional": [["Ga", 0.9952, 0.4955, 0.6126], ["Ga", 0.1568, 0.8173, 0.6081], ["Ga", 0.0056, 0.9978, 0.6138], ["Ga", 0.1631, 0.3275, 0.6141], ["Ga", 0.3287, 0.6652, 0.6128], ["Ga", 0.3313, 0.1663, 0.6137], ["Ga", 0.4982, 0.4979, 0.6149], ["Ga", 0.6621, 0.8305, 0.6145], ["Ga", 0.4881, 0.9957, 0.6125], ["Ga", 0.6655, 0.331, 0.6151], ["Ga", 0.8298, 0.6649, 0.6134], ["Ga", 0.831, 0.1624, 0.6044], ["N", 0.1624, 0.6541, 0.5962], ["N", 0.3234, 0.9948, 0.5978], ["N", 0.1651, 0.1649, 0.5986], ["N", 0.3305, 0.4967, 0.5999], ["N", 0.4976, 0.833, 0.5991], ["N", 0.5004, 0.3318, 0.5997], ["N", 0.6618, 0.6655, 0.5992], ["N", 0.8342, 0.9953, 0.5996], ["N", 0.662, 0.1629, 0.5992], ["N", 0.8286, 0.4968, 0.5991], ["N", 0.9938, 0.8296, 0.5975], ["N", 0.9988, 0.3293, 0.5978], ["Ga", 0.1667, 0.6646, 0.5547], ["Ga", 0.3319, 0.0002, 0.5556], ["Ga", 0.1668, 0.1666, 0.5562], ["Ga", 0.3335, 0.4997, 0.5568], ["Ga", 0.4997, 0.8329, 0.5563], ["Ga", 0.5001, 0.3337, 0.5568], ["Ga", 0.6656, 0.6659, 0.5566], ["Ga", 0.8337, 0.9967, 0.5556], ["Ga", 0.664, 0.1669, 0.5553], ["Ga", 0.8324, 0.4999, 0.5564], ["Ga", 0.9982, 0.8327, 0.5555], ["Ga", 0.0027, 0.3353, 0.5551], ["N", 0.0, 0.5, 0.5417], ["N", 0.1667, 0.8333, 0.5417], ["N", 0.0, 0.0, 0.5417], ["N", 0.1667, 0.3333, 0.5417], ["N", 0.3333, 0.6667, 0.5417], ["N", 0.3333, 0.1667, 0.5417], ["N", 0.5, 0.5, 0.5417], ["N", 0.6667, 0.8333, 0.5417], ["N", 0.5, 0.0, 0.5417], ["N", 0.6667, 0.3333, 0.5417], ["N", 0.8333, 0.6667, 0.5417], ["N", 0.8333, 0.1667, 0.5417], ["Ga", 0.0, 0.5, 0.499], ["Ga", 0.1667, 0.8333, 0.499], ["Ga", 0.0, 0.0, 0.499], ["Ga", 0.1667, 0.3333, 0.499], ["Ga", 0.3333, 0.6667, 0.499], ["Ga", 0.3333, 0.1667, 0.499], ["Ga", 0.5, 0.5, 0.499], ["Ga", 0.6667, 0.8333, 0.499], ["Ga", 0.5, 0.0, 0.499], ["Ga", 0.6667, 0.3333, 0.499], ["Ga", 0.8333, 0.6667, 0.499], ["Ga", 0.8333, 0.1667, 0.499], ["N", 0.1667, 0.6667, 0.485], ["N", 0.3333, 1.0, 0.485], ["N", 0.1667, 0.1667, 0.485], ["N", 0.3333, 0.5, 0.485], ["N", 0.5, 0.8333, 0.485], ["N", 0.5, 0.3333, 0.485], ["N", 0.6667, 0.6667, 0.485], ["N", 0.8333, 1.0, 0.485], ["N", 0.6667, 0.1667, 0.485], ["N", 0.8333, 0.5, 0.485], ["N", 0.0, 0.8333, 0.485], ["N", 1.0, 0.3333, 0.485], ["Ga", 0.1667, 0.6667, 0.4423], ["Ga", 0.3333, 1.0, 0.4423], ["Ga", 0.1667, 0.1667, 0.4423], ["Ga", 0.3333, 0.5, 0.4423], ["Ga", 0.5, 0.8333, 0.4423], ["Ga", 0.5, 0.3333, 0.4423], ["Ga", 0.6667, 0.6667, 0.4423], ["Ga", 0.8333, 1.0, 0.4423], ["Ga", 0.6667, 0.1667, 0.4423], ["Ga", 0.8333, 0.5, 0.4423], ["Ga", 0.0, 0.8333, 0.4423], ["Ga", 1.0, 0.3333, 0.4423], ["N", 0.0, 0.5, 0.4283], ["N", 0.1667, 0.8333, 0.4283], ["N", 0.0, 0.0, 0.4283], ["N", 0.1667, 0.3333, 0.4283], ["N", 0.3333, 0.6667, 0.4283], ["N", 0.3333, 0.1667, 0.4283], ["N", 0.5, 0.5, 0.4283], ["N", 0.6667, 0.8333, 0.4283], ["N", 0.5, 0.0, 0.4283], ["N", 0.6667, 0.3333, 0.4283], ["N", 0.8333, 0.6667, 0.4283], ["N", 0.8333, 0.1667, 0.4283], ["Ga", 0.0, 0.5, 0.3856], ["Ga", 0.1667, 0.8333, 0.3856], ["Ga", 0.0, 0.0, 0.3856], ["Ga", 0.1667, 0.3333, 0.3856], ["Ga", 0.3333, 0.6667, 0.3856], ["Ga", 0.3333, 0.1667, 0.3856], ["Ga", 0.5, 0.5, 0.3856], ["Ga", 0.6667, 0.8333, 0.3856], ["Ga", 0.5, 0.0, 0.3856], ["Ga", 0.6667, 0.3333, 0.3856], ["Ga", 0.8333, 0.6667, 0.3856], ["Ga", 0.8333, 0.1667, 0.3856], ["N", 0.1667, 0.6667, 0.3716], ["N", 0.3333, 1.0, 0.3716], ["N", 0.1667, 0.1667, 0.3716], ["N", 0.3333, 0.5, 0.3716], ["N", 0.5, 0.8333, 0.3716], ["N", 0.5, 0.3333, 0.3716], ["N", 0.6667, 0.6667, 0.3716], ["N", 0.8333, 1.0, 0.3716], ["N", 0.6667, 0.1667, 0.3716], ["N", 0.8333, 0.5, 0.3716], ["N", 0.0, 0.8333, 0.3716], ["N", 1.0, 0.3333, 0.3716], ["H", 0.3333, 1.0, 0.3494], ["H", 0.1667, 0.1667, 0.3494], ["H", 0.3333, 0.5, 0.3494], ["H", 0.5, 0.8333, 0.3494], ["H", 0.6667, 0.6667, 0.3494], ["H", 0.6667, 0.1667, 0.3494], ["H", 0.8333, 0.5, 0.3494], ["H", 0.0, 0.8333, 0.3494], ["H", 1.0, 0.3333, 0.3494], ["Ga", 0.0002, 0.502, 0.9984], ["Ga", 0.1694, 0.8327, 0.9973], ["Ga", 0.0079, 0.0095, 0.0003], ["Ga", 0.185, 0.3401, 0.0013], ["Ga", 0.3383, 0.6721, 0.9989], ["Ga", 0.3293, 0.1592, 0.0004], ["Ga", 0.5022, 0.5051, 0.0083], ["Ga", 0.6738, 0.8402, 0.9986], ["Ga", 0.502, 0.0008, 0.9975], ["Ga", 0.6687, 0.3426, 0.9981], ["Ga", 0.841, 0.6745, 0.9993], ["Ga", 0.8428, 0.1729, 0.9985], ["N", 0.1686, 0.6669, 0.0131], ["N", 0.3364, 0.997, 0.0137], ["N", 0.173, 0.17, 0.0159], ["N", 0.3398, 0.5108, 0.0162], ["N", 0.5063, 0.838, 0.0131], ["N", 0.4988, 0.3339, 0.0135], ["N", 0.6721, 0.672, 0.0138], ["N", 0.8373, 0.005, 0.014], ["N", 0.6708, 0.1734, 0.0114], ["N", 0.8348, 0.5043, 0.0136], ["N", 0.0071, 0.8399, 0.0134], ["N", 0.0111, 0.3394, 0.0128], ["Ga", 0.1666, 0.6669, 0.0556], ["Ga", 0.3334, 0.9982, 0.056], ["Ga", 0.1671, 0.1665, 0.0573], ["Ga", 0.332, 0.5016, 0.0581], ["Ga", 0.5008, 0.8343, 0.0557], ["Ga", 0.4997, 0.331, 0.0571], ["Ga", 0.6699, 0.6701, 0.0571], ["Ga", 0.834, 0.0011, 0.0562], ["Ga", 0.667, 0.167, 0.0551], ["Ga", 0.8338, 0.5006, 0.056], ["Ga", 0.0022, 0.8348, 0.0559], ["Ga", 0.0012, 0.3344, 0.0557], ["N", 0.0, 0.5, 0.0706], ["N", 0.1667, 0.8333, 0.0706], ["N", 0.0, 0.0, 0.0706], ["N", 0.1667, 0.3333, 0.0706], ["N", 0.3333, 0.6667, 0.0706], ["N", 0.3333, 0.1667, 0.0706], ["N", 0.5, 0.5, 0.0706], ["N", 0.6667, 0.8333, 0.0706], ["N", 0.5, 0.0, 0.0706], ["N", 0.6667, 0.3333, 0.0706], ["N", 0.8333, 0.6667, 0.0706], ["N", 0.8333, 0.1667, 0.0706], ["Ga", 0.0, 0.5, 0.1134], ["Ga", 0.1667, 0.8333, 0.1134], ["Ga", 0.0, 0.0, 0.1134], ["Ga", 0.1667, 0.3333, 0.1134], ["Ga", 0.3333, 0.6667, 0.1134], ["Ga", 0.3333, 0.1667, 0.1134], ["Ga", 0.5, 0.5, 0.1134], ["Ga", 0.6667, 0.8333, 0.1134], ["Ga", 0.5, 0.0, 0.1134], ["Ga", 0.6667, 0.3333, 0.1134], ["Ga", 0.8333, 0.6667, 0.1134], ["Ga", 0.8333, 0.1667, 0.1134], ["N", 0.1667, 0.6667, 0.1273], ["N", 0.3333, 1.0, 0.1273], ["N", 0.1667, 0.1667, 0.1273], ["N", 0.3333, 0.5, 0.1273], ["N", 0.5, 0.8333, 0.1273], ["N", 0.5, 0.3333, 0.1273], ["N", 0.6667, 0.6667, 0.1273], ["N", 0.8333, 1.0, 0.1273], ["N", 0.6667, 0.1667, 0.1273], ["N", 0.8333, 0.5, 0.1273], ["N", 0.0, 0.8333, 0.1273], ["N", 1.0, 0.3333, 0.1273], ["Ga", 0.1667, 0.6667, 0.17], ["Ga", 0.3333, 1.0, 0.17], ["Ga", 0.1667, 0.1667, 0.17], ["Ga", 0.3333, 0.5, 0.17], ["Ga", 0.5, 0.8333, 0.17], ["Ga", 0.5, 0.3333, 0.17], ["Ga", 0.6667, 0.6667, 0.17], ["Ga", 0.8333, 1.0, 0.17], ["Ga", 0.6667, 0.1667, 0.17], ["Ga", 0.8333, 0.5, 0.17], ["Ga", 0.0, 0.8333, 0.17], ["Ga", 1.0, 0.3333, 0.17], ["N", 0.0, 0.5, 0.184], ["N", 0.1667, 0.8333, 0.184], ["N", 0.0, 0.0, 0.184], ["N", 0.1667, 0.3333, 0.184], ["N", 0.3333, 0.6667, 0.184], ["N", 0.3333, 0.1667, 0.184], ["N", 0.5, 0.5, 0.184], ["N", 0.6667, 0.8333, 0.184], ["N", 0.5, 0.0, 0.184], ["N", 0.6667, 0.3333, 0.184], ["N", 0.8333, 0.6667, 0.184], ["N", 0.8333, 0.1667, 0.184], ["Ga", 0.0, 0.5, 0.2267], ["Ga", 0.1667, 0.8333, 0.2267], ["Ga", 0.0, 0.0, 0.2267], ["Ga", 0.1667, 0.3333, 0.2267], ["Ga", 0.3333, 0.6667, 0.2267], ["Ga", 0.3333, 0.1667, 0.2267], ["Ga", 0.5, 0.5, 0.2267], ["Ga", 0.6667, 0.8333, 0.2267], ["Ga", 0.5, 0.0, 0.2267], ["Ga", 0.6667, 0.3333, 0.2267], ["Ga", 0.8333, 0.6667, 0.2267], ["Ga", 0.8333, 0.1667, 0.2267], ["N", 0.1667, 0.6667, 0.2407], ["N", 0.3333, 1.0, 0.2407], ["N", 0.1667, 0.1667, 0.2407], ["N", 0.3333, 0.5, 0.2407], ["N", 0.5, 0.8333, 0.2407], ["N", 0.5, 0.3333, 0.2407], ["N", 0.6667, 0.6667, 0.2407], ["N", 0.8333, 1.0, 0.2407], ["N", 0.6667, 0.1667, 0.2407], ["N", 0.8333, 0.5, 0.2407], ["N", 0.0, 0.8333, 0.2407], ["N", 1.0, 0.3333, 0.2407], ["H", 0.3333, 1.0, 0.2629], ["H", 0.1667, 0.1667, 0.2629], ["H", 0.3333, 0.5, 0.2629], ["H", 0.5, 0.8333, 0.2629], ["H", 0.6667, 0.6667, 0.2629], ["H", 0.6667, 0.1667, 0.2629], ["H", 0.8333, 0.5, 0.2629], ["H", 0.0, 0.8333, 0.2629], ["H", 1.0, 0.3333, 0.2629], ["Dy", 0.4918, 0.858, 0.6789], ["O", 0.1088, 0.4322, 0.9055], ["O", 0.6916, 0.8434, 0.9585], ["O", 0.6296, 0.8544, 0.8525], ["O", 0.3238, 0.5761, 0.7665], ["O", 0.4908, 0.6304, 0.8994], ["O", 0.4016, 0.8317, 0.8034], ["Dy", 0.5114, 0.5911, 0.7416], ["Y", 0.1206, 0.1771, 0.6914], ["Dy", 0.8682, 0.0333, 0.7495], ["Dy", 0.634, 0.6407, 0.8642], ["O", 0.1959, 0.6016, 0.8504], ["Y", 0.6677, 0.4932, 0.681], ["O", 0.1558, 0.9511, 0.896], ["O", 0.6563, 0.1361, 0.7037], ["O", 0.4849, 0.1923, 0.9092], ["O", 0.0255, 0.9887, 0.6546], ["Y", 0.882, 0.6506, 0.7391], ["O", 0.6619, 0.0174, 0.9041], ["Dy", 0.3202, 0.9814, 0.9273], ["Y", 0.969, 0.4425, 0.8713], ["O", 0.8996, 0.4853, 0.8253], ["O", 0.6685, 0.854, 0.6547], ["O", 0.8993, 0.0495, 0.7016], ["Dy", 0.6606, 0.2457, 0.7483], ["O", 0.1767, 0.8174, 0.9575], ["O", 0.3054, 0.8607, 0.7035], ["Dy", 0.3889, 0.7946, 0.7515], ["O", 0.3284, 0.6776, 0.6533], ["O", 0.9795, 0.5075, 0.9585], ["O", 0.0916, 0.8075, 0.8236], ["O", 0.3481, 0.6685, 0.9591], ["O", 0.1177, 0.7584, 0.6459], ["O", 0.0895, 0.4385, 0.7023], ["O", 0.0821, 0.4092, 0.7961], ["O", 0.6113, 0.8206, 0.758], ["O", 0.7399, 0.693, 0.8168], ["Y", 0.832, 0.5378, 0.93], ["Y", 0.1828, 0.9163, 0.7415], ["Dy", 0.2922, 0.4782, 0.8785], ["O", 0.8137, 0.7218, 0.8958], ["O", 0.4316, 0.6887, 0.7107], ["Y", 0.0682, 0.2484, 0.9367], ["O", 0.3254, 0.3978, 0.7182], ["Dy", 0.1965, 0.9413, 0.6704], ["O", 0.1372, 0.7084, 0.7585], ["O", 0.5422, 0.3205, 0.7193], ["O", 0.2562, 0.3533, 0.9643], ["O", 0.9707, 0.0838, 0.9031], ["Dy", 0.4121, 0.0385, 0.803], ["Dy", 0.4853, 0.1588, 0.6857], ["O", 0.6052, 0.4244, 0.8538], ["Dy", 0.5204, 0.8115, 0.9293], ["Dy", 0.1161, 0.3998, 0.7477], ["O", 0.7706, 0.4691, 0.765], ["Dy", 0.4078, 0.8136, 0.8563], ["O", 0.4448, 0.602, 0.8366], ["O", 0.3416, 0.8056, 0.9039], ["O", 0.7789, 0.3496, 0.9008], ["O", 0.0221, 0.045, 0.9613], ["Dy", 0.6033, 0.2337, 0.8689], ["O", 0.3331, 0.1371, 0.9609], ["O", 0.8624, 0.1962, 0.9587], ["Dy", 0.307, 0.4463, 0.8077], ["O", 0.8233, 0.2233, 0.852], ["Y", 0.835, 0.8417, 0.6806], ["O", 0.6319, 0.2259, 0.7989], ["Y", 0.3204, 0.5043, 0.6781], ["O", 0.4946, 0.4961, 0.6554], ["O", 0.1035, 0.1967, 0.7457], ["O", 0.1563, 0.3167, 0.6541], ["Y", 0.1675, 0.6352, 0.9321], ["O", 0.233, 0.0634, 0.7835], ["Dy", 0.8099, 0.0365, 0.8694], ["O", 0.6519, 0.363, 0.9577], ["O", 0.217, 0.3082, 0.8456], ["O", 0.0272, 0.797, 0.703], ["O", 0.325, 0.1591, 0.6536], ["O", 0.2696, 0.2998, 0.9065], ["Dy", 0.0812, 0.6277, 0.6838], ["O", 0.4537, 0.9953, 0.6516], ["Dy", 0.8771, 0.8787, 0.9345], ["Y", 0.8584, 0.3062, 0.6858], ["O", 0.9754, 0.9668, 0.8504], ["O", 0.8372, 0.0265, 0.7992], ["O", 0.7114, 0.6595, 0.7141], ["O", 0.8601, 0.4902, 0.7038], ["O", 0.0072, 0.6241, 0.8982], ["Dy", 0.8595, 0.2588, 0.8048], ["O", 0.6617, 0.314, 0.6561], ["O", 0.2524, 0.0927, 0.7099], ["O", 0.8097, 0.6651, 0.6529], ["O", 0.4626, 0.4228, 0.7792], ["O", 0.9728, 0.4569, 0.6512], ["Dy", 0.1156, 0.6315, 0.8073], ["O", 0.9545, 0.8694, 0.7583], ["O", 0.4358, 0.031, 0.7543], ["O", 0.4463, 0.0288, 0.85], ["Dy", 0.3392, 0.2462, 0.7482], ["Dy", 0.6378, 0.8153, 0.8058], ["Dy", 0.1546, 0.1289, 0.8759], ["O", 0.5069, 0.994, 0.9568], ["Dy", 0.6961, 0.4721, 0.8086], ["O", 0.8618, 0.2372, 0.7538], ["Y", 0.4252, 0.323, 0.938], ["Dy", 0.0092, 0.7873, 0.8696], ["O", 0.8445, 0.696, 0.9598], ["Dy", 0.0154, 0.9386, 0.8044], ["Dy", 0.6845, 0.1803, 0.9351]]}, "definitions": "The barrier for holes is the channel's valence edge less the insulator's, and that for electrons is the insulator's conduction edge less the channel's. By our own rule, the glass's valence edge passes over one filled level for every 20 anions, which in oxides usually puts it 0.2 to 0.7 eV under the highest, and with nitrogen can put it further. Its conduction edge passes over up to as many empty levels that are spread over fewer than ten atoms.", "run_times": ["r²SCAN and HSE06 on the channel's crystal in our DFT code (4 atoms): 11 s on 16 vCPUs (Intel Xeon).", "melt, quench and vibrations of the glass with PET-MAD, 6 runs (100 atoms): 1,499 to 1,558 s each on 4 vCPUs (AMD EPYC).", "r²SCAN relaxation of the glass in our DFT code, 6 runs (100 atoms): 156 to 472 s each on 16 vCPUs (Intel Xeon).", "levels of the glass in our DFT code, once with HSE06 and twice with dielectric-dependent PBE0, 6 runs (100 atoms): 427 to 939 s each on 16 vCPUs (Intel Xeon).", "melt and quench of the insulator on the channel with PET-MAD, 10 runs (277 atoms): 1,023 to 1,332 s each on 16 vCPUs (AMD EPYC, Intel Xeon).", "r²SCAN relaxation of the stack in our DFT code, 10 runs (367 atoms): 448 to 1,410 s each on 16 vCPUs (Intel Xeon)."]}